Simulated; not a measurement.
{"formula": "HgInGaTe4", "space_group": "I-4", "property": "band gap", "method": {"name": "HSE06, without phonons or spin–orbit coupling, but for the values that name the coupling", "program": "dft", "known_error": "In our tests on 150 semiconductors to which it gave 1 to 4 eV, HSE06 missed the measured gap by 0.3 eV on average, and was up to about 1 eV too narrow in ionic ones."}, "notes": ["The change that spin–orbit coupling makes to the gap is from HSE06 made self-consistent with it.", "In our tests on 16 gaps under 4 eV, HSE06 with the coupling was 0.2 eV narrower than measured on average, and it can be 1 eV narrower in an ionic crystal."], "structure": {"cell": {"a": 6.18, "c": 12.177}, "sites": [["Hg", "2a", 0, 0, 0], ["In", "2c", 0, 0.5, 0.25], ["Ga", "2b", 0, 0, 0.5], ["Te", "8g", 0.2076, 0.2623, 0.6336]], "relaxed_in": "r²SCAN+rVV10", "starting_structure": "a calculated one from the Open Quantum Materials Database"}, "values": {"band_gap_eV": 1.42, "gap_type": "direct", "valence_top_at": "Γ", "conduction_bottom_at": "Γ", "least_direct_gap_eV": 1.42, "band_gap_with_spin_orbit_eV": 1.11, "least_direct_gap_with_spin_orbit_eV": 1.11}, "ground_state": {"method": "r²SCAN+rVV10", "program": "dft", "energy_above_hull_meV_per_atom": 0, "band_gap_eV": 1.05, "band_gap_with_spin_orbit_eV": 0.79, "magnetic_order": "none"}, "run_times": {"this_property": ["HSE06 single point with band energies (7 atoms, 75 k-points, bands at 3 k-points): 22 s on 16 vCPUs (Intel Xeon).", "HSE06 single point (7 atoms, 16 k-points): 6 s on 16 vCPUs (AMD EPYC).", "HSE06+SOC single point (7 atoms, 16 k-points): 28 s on 16 vCPUs (AMD EPYC).", "Together these used 15 vCPU-minutes."]}}